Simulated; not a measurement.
{"film": "amorphous In–Ga–Sn oxide (In:Ga:Sn = 4:1:1)", "defect": "an oxygen vacancy", "series": "Oxygen vacancies in amorphous In–Ga–Sn oxide (In:Ga:Sn = 4:1:1), from site to site", "method": "Plane-wave PAW DFT in our DFT code, at the one k-point (¼, ¼, ¼) and at the film's own fixed lattice. r²SCAN found the structures, with the middle of a smooth cutoff at 330 eV in the searches and then at 540 eV. HSE06, DD-PBE0 and HISS are single points at those structures, at 510 eV. DD-PBE0 has 1/ε∞ = 0.254 of exact exchange, by the film's calculated ε∞, and HISS is a double range-separated hybrid. An even number of electrons was relaxed without spin, and then tested for a lower magnetic state in r²SCAN, but in the hybrids only at saddles with a narrow gap. \"HSE06, relaxed\" is no single point, but has each structure converged again in HSE06. At each charge DFT relaxed starting structures about the site, and for a full shell that stayed there a learned potential proposed more. The lowest form at the site was taken, which needn't be the lowest in the cell. Where hops were searched, it then settled, step by step, into any lower minimum that it reaches with its electrons kept, either over less than 0.2 eV or, if that minimum is no hop away, by a way no higher than its lowest hop. Values are for the settled form unless they say otherwise. A vacancy lies at that O site of the perfect film which is left over when all O are matched to those by the least movement, so it can move while trapped electrons stay on some of the same metals. An ionised one often settles at another site, and its main level then includes that move. Annealing, which wasn't done, would let an ionised one find lower sites and the glass close up further about it, and so raise its levels. Where no other start held two electrons, some moved metals or an O by 1 to 3 Å to make room for them, and how fast such a form arises is unknown. A formation energy has the Fermi level at the conduction edge, counts O from ½O₂ and H from ½H₂ at rest, and has Kumagai and Oba's correction for a charge's images. A level (q/q′) is the Fermi level at which those charges tie. Levels are counted from the same method's conduction edge in the perfect cell, with its atoms at rest, so a negative one is in the gap and a positive one in the band. That edge is at Γ, from a 2×2×2 mesh. Electrons that spread over more than a quarter of the atoms are the band's, and give no value. Atoms' shares and charges, lengths and harmonic wavenumbers are r²SCAN's. A free energy adds the ideal gas and three modes for each atom that comes or goes, and no other change in the film's vibrations or edges. To see whether the glass itself had relaxed, each full shell's form was undone, with any missing O put back in the best of up to 25 holes. A form one hop away wasn't, and may include such a gain. It's the end of one of the lowest few hops, and others may end lower. A metal counts as bonded to O and to H within 2.65 and 2.45 Å for In, 2.35 and 2.2 Å for Ga and 2.6 and 2.35 Å for Sn. A bond to O is broken or made if it passes that by 0.15 Å on both sides. Coordinates are in Å from the O, the vacant site, the H or the middle of two H.", "film's_making": "The film is modelled by 6 cubic and periodic cells of 155 atoms, with no surface and no hydrogen of their own. They're fully oxidised (In at +3, Ga at +3, Sn at +4), so no cation dopes them, and they have no carriers. A learned potential cooled each from a melt, at 30 K/ps from 1,900 to 700 K, at no pressure. Its cations began mixed at random, and cells so small can't show whether they would separate. r²SCAN relaxed the cells to zero pressure, though a cube keeps a shear stress, mostly of 1 to 2 GPa, and aged them: it put a vacancy (neutral, and +2) or a proton at each O, or a hydride beside each metal atom, relaxed, undid that and relaxed again, and kept forms that were over 0.04 eV lower with no O–O or metal–metal bond. A wider search can still find lower ones. A sputtered or ALD film isn't made so, and its structure may differ.", "known_errors": "A random sample of defects was repeated, across some tens of amorphous oxides of In or Sn with various other cations. At the same structures, 34 r²SCAN levels differed in VASP by 0.03 eV, and 70 formation energies by 0.05 (root mean squares; 2 and 4% of the gap). From each method's conduction edge, 136 levels lay on average 0.53 eV higher in r²SCAN than in the RPA with G₀W₀'s edge, and 0.38 higher in HSE06 (20 and 14% of G₀W₀'s gap). DD-PBE0's and HISS's differed from the RPA's by 2 and 4% of it (root mean squares), though their gaps are 19 and 23% wider. None of those was a one-electron level, or that of a hydroxyl's own search. The following tests are of the same methods in amorphous In–Ga–Zn oxides, and not in this film. At 34 sites r²SCAN's search was repeated with twice the effort and another seed. Of their 60 forms, 49 kept their energy within 0.05 eV. Seven came out lower, by up to 0.4 eV (about 30% of r²SCAN's gap), and four higher, by up to 0.75. Forms in five compositions were relaxed again in cells eight times as large, in r²SCAN at the lower cutoff and with no new search. Some bare vacancies then gave their electrons to the band, and fell by 0.4 to 1.5 eV (30% of r²SCAN's gap or more), so the small cell can hold forms that a film wouldn't. They were all three neutral ones whose filled level lay within 0.3 eV of the conduction edge, three of 13 from there to 0.7, and seven of nine at +1 within 0.6, but none of 13 deeper forms. With electrons kept at the defect, 39 levels moved by 0.05 eV (root mean square; 4% of that gap), and 81 formation energies by 0.06, but 20 others, in which more than five atoms move over 0.5 Å, by 0.18 (15%). Where the ionised vacancy barely stays at its site, how far it settles depends on the search. ", "lab_check": "Nothing that this method gives for defects in this film has been checked against measurements. Against six measured amorphous oxides with Sn or Mg, HSE06's gaps were on average 31% too narrow, and HISS's and DD-PBE0's 12 and 15% off (root mean squares). What follows is of the same method in oxides of In, Ga and Zn alone. We found no measured thermodynamic level or formation energy of this defect in an amorphous film, so those and their trends with composition are unchecked. In crystalline ZnO, each method makes the vacancy deep, with no stable +1 charge, as is observed. Its filled level's depth there was 32% (1.0 eV) less than its absorption peak's energy in HSE06, which misses our bar of 0.8 eV, and 9 to 11% less in DD-PBE0 and HISS. With no bar set, 53 neutral vacancies' filled levels in amorphous InGaZnO₄ were compared with the mean optical depths of states in two sorts of transistor, which were put down to vacancies only by comparison with DFT. On average HSE06's were 17 and 31% too shallow, DD-PBE0's 36 and 13% too deep, and HISS's within 15%. HSE06's gap of amorphous InGaZnO₄ is 21% under measured ones, and DD-PBE0's and HISS's are 8 to 9% over.", "cell": {"atoms": "In40 Ga10 Sn10 O95", "side_Å": 12.57, "film's_density_g/cm³": 6.61}, "site": "cell 6, site 96 (In3Sn), an O that was chosen at random, apart from its cell's others", "that_O_in_the_perfect_film": {"its_metals_(and_how_many_O_each_has)": "In at 2.10 Å (5 O), Sn at 2.12 Å (6 O), In at 2.27 Å (7 O), In at 2.34 Å (6 O)", "Bader_charge_e": -1.28, "electron's_potential_energy_over_the_mean_at_O_eV": -0.19, "atoms_within_3.5_Å_xyz": "O 0.00 0.00 0.00; In 1.54 -0.97 -1.05; Sn 0.48 2.07 0.01; In -2.14 -0.33 -0.68; In -0.03 -1.34 1.91; O -1.59 2.03 -0.71; O 0.56 -2.75 0.25; O -1.95 -1.81 0.92; O 2.43 1.45 0.25; O 0.70 2.01 -2.06; O -0.67 2.36 1.72; O 1.51 -0.21 2.76; O 2.84 -1.31 0.43; O -3.08 0.69 1.04; O -1.90 0.25 -2.78"}, "cell's_gap_eV": {"r²SCAN": 1.16, "HSE06": 2.16, "DD-PBE0": 2.89, "HISS": 3.15, "HSE06, relaxed": 2.25}, "calculated_static_permittivity_in_the_correction": 15.8, "charges": [{"charge": "+2", "starting_structures": "30, of which 3 went to another place or bonding", "film's_change": {"furthest_move": "O by 1.20 Å", "move_over_0.5_Å": "4 O and 3 In", "bonds_broken": "2 In–O and 1 Ga–O", "bonds_made": "3 In–O"}, "atoms_within_3.5_Å_xyz": "O -1.35 1.58 -0.59; Sn 0.59 2.29 -0.01; In -2.38 -0.44 -0.79; In 0.01 -1.51 2.08; O -1.85 -1.70 0.87; O 0.53 -2.62 0.20; O 2.39 1.45 0.26; O -0.53 2.35 1.71; O 1.42 -0.14 2.71; O 0.73 2.17 -2.05; In 2.23 -1.93 -1.15; O -3.14 0.63 1.06; O 3.14 -1.28 0.47; O -1.96 0.21 -2.80", "formation_energy_eV": {"r²SCAN": 2.8, "HSE06": 2.74, "DD-PBE0": 3.4, "HISS": 3.73, "HSE06, relaxed": 2.78}, "of_which_the_images'_correction_in_r²SCAN_eV": 0.34, "a_lower_form_one_hop_away": {"hop": "the vacancy moves", "barrier_in_r²SCAN_eV": 0.73, "formation_energy_eV": {"r²SCAN": 0.91, "HSE06": 0.85, "DD-PBE0": 1.5, "HISS": 1.76, "HSE06, relaxed": 0.89}}}, {"charge": "+1", "starting_structures": "2, of which 1 gave electrons to the conduction band", "trapped_electrons": {"of_the_highest_filled_level": "In with 4 O has 24% (and gains 0.38 e)"}, "film's_change": {"furthest_move": "O by 0.38 Å"}, "trapped_electrons'_Kohn–Sham_level_eV": {"r²SCAN": -0.11, "HSE06": -0.45, "DD-PBE0": -1.09, "HISS": -0.87, "HSE06, relaxed": -0.58}, "formation_energy_eV": {"r²SCAN": 3.59, "HSE06": 3.5, "DD-PBE0": 3.85, "HISS": 4.31, "HSE06, relaxed": 3.53}, "of_which_the_images'_correction_in_r²SCAN_eV": 0.1}, {"charge": "0", "starting_structures": "33", "trapped_electrons": {"of_the_highest_filled_level": "In with 4 O has 23% (and gains 0.70 e), Sn with 5 O has 7% (and gains 0.27 e)", "closest_of_those_metals": "In–Sn at 3.13 Å, against 3.38 in the perfect film"}, "film's_change": {"furthest_move": "In by 0.35 Å"}, "atoms_within_3.5_Å_xyz": "In 1.29 -0.73 -1.00; Sn 0.55 2.15 0.00; In -2.26 -0.40 -0.74; O -1.50 1.78 -0.68; In 0.06 -1.57 2.09; O -1.84 -1.74 0.90; O 0.52 -2.75 0.31; O -0.62 2.30 1.71; O 2.49 1.56 0.30; O 2.77 -1.22 0.34; O 0.72 2.13 -2.08; O 1.49 -0.21 2.74; O -3.12 0.65 1.04; O -1.94 0.23 -2.81; O 1.06 -1.88 -2.75", "trapped_electrons'_Kohn–Sham_level_eV": {"r²SCAN": -0.09, "HSE06": -0.45, "DD-PBE0": -1.09, "HISS": -0.8, "HSE06, relaxed": -0.61}, "formation_energy_eV": {"r²SCAN": 3.8, "HSE06": 3.54, "DD-PBE0": 3.59, "HISS": 4.06, "HSE06, relaxed": 3.53}}], "level_(+2/0)_from_the_conduction_edge_eV": {"r²SCAN": 0.5, "HSE06": 0.4, "DD-PBE0": 0.09, "HISS": 0.16, "HSE06, relaxed": 0.38}, "that_level_with_the_lower_forms_one_hop_away_eV": {"r²SCAN": 1.44, "HSE06": 1.35, "DD-PBE0": 1.04, "HISS": 1.15, "HSE06, relaxed": 1.32}, "stable_charge_at_the_conduction_edge,_before_any_hop": {"r²SCAN": "+2", "HSE06": "+2", "DD-PBE0": "+2", "HISS": "+2", "HSE06, relaxed": "+2"}, "those_methods_agree_on_it": true, "levels_with_every_charge_at_the_chosen_site_eV": {"(+2/+1)": {"r²SCAN": 0.79, "HSE06": 0.76, "DD-PBE0": 0.45, "HISS": 0.59, "HSE06, relaxed": 0.75}, "(+1/0)": {"r²SCAN": 0.22, "HSE06": 0.05, "DD-PBE0": -0.26, "HISS": -0.26, "HSE06, relaxed": 0.01}}, "correlation_energy_U_there,_the_second_electron's_level_less_the_first's_eV": {"r²SCAN": -0.57, "HSE06": -0.71, "DD-PBE0": -0.71, "HISS": -0.84, "HSE06, relaxed": -0.74}, "notes": ["At charge +1, in r²SCAN, HSE06 and relaxed HSE06, the highest filled level lies over the conduction edge or within 0.6 eV of it, so in a larger cell the band may take its electrons.", "At charge 0, in r²SCAN, the highest filled level lies over the conduction edge or within 0.3 eV of it, so in a larger cell the band may take its electrons."], "note_on_the_runs": "A run of rough relaxations has up to four, with the time of all and the steps of the longest.", "run_times": ["rough r²SCAN relaxations of a search, in our DFT code, 29 runs (154 to 155 atoms): 59 to 2,281 s each on 4 vCPUs (AMD EPYC, Intel Xeon).", "relaxations with a learned potential, and not DFT, 2 runs (154 atoms): 6 to 7 s each on one shared H100.", "r²SCAN relaxation and single point, in our DFT code, 4 runs (154 to 155 atoms): 205 to 349 s each on 8 vCPUs (AMD EPYC, Intel Xeon).", "single points in HSE06, DD-PBE0, HISS, with the search for lower states, in our DFT code, 4 runs (154 to 155 atoms): 37 to 106 s each on one H100.", "HSE06 relaxation and single point, in our DFT code, 4 runs (154 to 155 atoms): 20 to 52 s each on one H100.", "the molecule O₂ in each method, in our DFT code (2 atoms): 59 s on one H200.", "r²SCAN force constants by finite differences, in our DFT code (155 atoms): 491 s on 8 vCPUs (Intel Xeon).", "single points in r²SCAN, HSE06, DD-PBE0, HISS, with the search for lower states, in our DFT code (155 atoms): 126 s on one H100.", "single points in HSE06, with the search for lower states, in our DFT code (155 atoms): 38 s on one H100."]}